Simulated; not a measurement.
{"material": "amorphous SiO₂/largely crystalline HfO₂ with an oxide layer of 50% Na and 50% Ti", "family": "dipole layers between amorphous silica and largely crystalline hafnia", "design": {"dopant": "Ti", "codopant": "Na", "share": 50}, "added_cations_1e14_per_cm2": {"Na": 3.63, "Ti": 3.63}, "method": "Learned potentials made this structure. NEP89 quenched the two films, and PET-MAD relaxed them, and then, with every mass set to 25 u, melted the middle of the stack at 5000 K, held it at 3200 K for 4.5 ps, cooled it to 1400 K in 9 ps and then to 100 K, and relaxed it. r²SCAN at 500 eV (PAW, Γ point, dipole correction) then relaxed it for up to 12 steps, towards 0.12 eV/Å. Atoms tagged 0 stayed where the potentials put them, and those tagged 2 moved as one body. The undoped stacks' and crystalline oxides' values were calculated beforehand in the DFT code, with the same PAW files. A threshold shift is the vacuum step of a blank, which is the same stack with a layer of HfO₂, less this stack's.", "check_against_measurements": "This method missed its check: for six elements, differences between mean shifts were 0.32 V off, where 0.25 was allowed and predicting no change gives 0.44. That supports a large change's direction, and not its size. The other quantities are unchecked. No measured shift was compared for Na. Measured with Ti alone, in other stacks: about +0.25 V for 1 nm of its oxide (Maeng et al., Applied Physics Letters 96, 082905, 2010).", "limits": "There is no silicon channel, gate metal or fixed charge, and the layer was put at the interface by hand. The potentials have no explicit long-range electrostatics. PET-MAD's energies favour large dipoles more than r²SCAN's do, so it probably exaggerates differences between layers. The slab's free faces can set its gap. The melt's height is fixed by an assumed volume for each oxide, which the added thickness mostly repeats.", "note": "This is one small glass. Its step scatters from glass to glass by 0.6 to 1.2 V, depending on the layer, so only the mean of many is a prediction. A state's shares are as the DFT code divides it among the atoms, and another division would give other shares.", "zero_of_the_shifts": "The blank only adds HfO₂ to HfO₂, which should shift nothing, yet its vacuum step lies 0.26 ± 0.05 V from that of the stack with no layer, for an unknown cause. So the zero of these shifts is unsure by about that much, and those from the blank were mostly more negative than the measured ones.", "threshold_shift_of_all_cells_V": {"mean": -0.97, "standard_error": 0.075, "cells": 127, "mean_from_the_stack_with_no_layer": -0.704}, "r2SCAN": {"vacuum_step_hafnia_less_silica_eV": -1.161, "slab_gap_eV": 2.609, "highest_filled_state_shares": {"O": 0.94, "Si": 0.05, "Hf": 0.0, "Na": 0.01, "Ti": 0.0}, "lowest_empty_state_shares": {"O": 0.2, "Si": 0.01, "Hf": 0.02, "Na": 0.0, "Ti": 0.77}, "threshold_shift_V": 0.059, "largest_force_left_eV_per_angstrom": 0.115, "dopants": {"Na": {"effective_coordination_number": 4.15, "oxygen_bond_angstrom": 2.383, "share_of_its_oxygens_on_Si": 0.79, "share_of_its_oxygens_on_Hf": 0.16}, "Ti": {"effective_coordination_number": 4.66, "oxygen_bond_angstrom": 1.884, "share_of_its_oxygens_on_Si": 0.5, "share_of_its_oxygens_on_Hf": 0.55}}, "Si_O_Si_bridges": 40, "oxygens_on_one_Si": 16, "O_O_bonds": 0}, "structure_from_the_learned_potentials": {"cell_angstrom": [10.5, 10.5, 28.0], "elements": "O Si O Si O O Si Si O Si O Si O O O O Si O O O O Si Si O O O Si O O O O O Si O O O O Si O O O O Si O O Si Si Si O O O Si O O Si O O O O O O Si Si O O O O O Si Si Si Si O O O O O Hf O Hf O Hf O O O O Hf O O O Hf O O O Hf Hf O O O O O Hf O O O Hf O O O O O Hf Hf Hf Hf Hf Hf O O Hf O O O O Hf Hf O Hf O O Hf O Hf O O O O Hf Hf Hf O O O O Na O O O O Ti O Ti Na O O O O Ti O Na Na Ti", "tags": "110001111000001110101000011001101010100010010100000011001001111111111100121211121111221212211211111221221222122112122122212212122222111122121211111111111111111111", "positions_angstrom": [[1.578, 7.513, 17.598], [6.674, 1.203, 10.352], [5.775, 4.204, 5.301], [0.482, 7.724, 5.945], [7.397, 4.171, 7.311], [2.98, 3.782, 9.723], [4.326, 1.5, 12.44], [7.007, 10.388, 15.383], [9.201, 5.626, 11.972], [7.151, 4.893, 5.864], [1.87, 5.605, 8.18], [2.647, 4.184, 8.19], [4.549, 8.046, 6.202], [10.038, 4.964, 7.176], [6.768, 2.532, 9.38], [5.449, 6.254, 10.758], [5.755, 7.274, 9.546], [0.224, 9.252, 5.4], [7.328, 7.795, 9.661], [6.677, 8.81, 7.315], [5.275, 1.147, 11.134], [1.114, 0.074, 5.853], [10.056, 5.0, 5.545], [2.691, 8.866, 8.106], [0.391, 0.531, 7.221], [1.14, 4.409, 11.441], [2.682, 3.946, 11.304], [0.072, 7.45, 7.52], [1.223, 1.496, 5.072], [10.205, 5.832, 9.676], [10.328, 1.717, 12.338], [8.544, 4.627, 5.04], [3.167, 8.782, 9.716], [0.797, 4.043, 5.064], [3.087, 2.534, 12.004], [3.434, 2.932, 5.356], [6.934, 10.337, 9.532], [5.918, 7.465, 6.834], [4.088, 4.281, 7.455], [10.306, 6.548, 5.062], [5.206, 2.438, 13.415], [8.363, 1.619, 7.406], [0.286, 5.98, 8.201], [9.346, 3.472, 10.556], [2.669, 10.062, 5.906], [8.82, 5.011, 13.459], [9.507, 0.617, 8.028], [7.537, 9.067, 8.661], [5.611, 6.534, 8.126], [2.092, 7.518, 5.893], [8.942, 9.605, 8.133], [4.738, 3.371, 6.259], [7.902, 1.416, 11.383], [9.808, 1.116, 9.585], [7.131, 2.637, 7.796], [1.788, 3.089, 7.318], [8.464, 6.188, 14.491], [5.706, 2.26, 7.029], [6.842, 6.506, 5.897], [7.496, 4.077, 13.179], [2.569, 9.953, 10.525], [9.446, 1.877, 11.007], [4.054, 6.665, 11.624], [4.854, 8.61, 9.624], [3.539, 5.157, 12.071], [7.318, 1.053, 14.353], [3.815, 0.112, 13.128], [2.983, 7.299, 10.572], [0.364, 9.804, 15.714], [10.162, 4.827, 10.946], [1.808, 2.898, 5.68], [3.081, 8.616, 6.54], [10.135, 4.204, 13.862], [1.983, 8.963, 22.956], [8.917, 0.145, 19.337], [5.483, 8.961, 22.951], [1.982, 9.718, 15.731], [0.158, 6.395, 18.776], [0.074, 8.198, 15.334], [3.734, 2.563, 22.518], [7.255, 5.042, 17.403], [3.767, 1.797, 18.764], [3.688, 3.267, 17.313], [5.475, 5.465, 19.324], [3.736, 4.033, 21.127], [7.235, 4.032, 21.136], [3.752, 6.492, 18.807], [1.992, 6.52, 22.9], [3.799, 8.468, 18.55], [0.233, 4.036, 21.139], [7.233, 2.559, 22.522], [4.374, 5.705, 17.101], [5.507, 0.061, 19.25], [8.983, 6.519, 22.907], [2.216, 9.488, 17.766], [0.05, 1.304, 18.668], [1.781, 2.5, 18.637], [0.156, 5.009, 17.256], [2.387, 8.064, 13.719], [1.987, 3.712, 22.947], [7.237, 1.306, 20.936], [5.232, 9.348, 17.295], [3.742, 6.561, 20.941], [0.226, 1.31, 20.941], [0.011, 2.427, 16.794], [5.486, 5.15, 21.424], [0.231, 9.281, 21.142], [7.236, 6.559, 20.945], [6.828, 0.344, 16.973], [3.732, 9.281, 21.135], [8.981, 3.71, 22.955], [8.958, 3.92, 17.234], [1.75, 3.653, 16.741], [3.735, 7.812, 22.528], [2.035, 7.236, 15.541], [0.233, 7.814, 22.535], [8.983, 5.151, 21.431], [1.798, 0.076, 19.338], [5.484, 1.267, 22.888], [7.233, 7.811, 22.532], [3.732, 1.306, 20.936], [8.458, 3.071, 15.472], [7.235, 9.278, 21.137], [5.485, 6.517, 22.901], [10.359, 2.314, 14.479], [0.232, 2.563, 22.526], [0.181, 10.191, 17.311], [5.484, 10.395, 21.418], [0.235, 6.562, 20.95], [8.981, 8.962, 22.96], [1.982, 10.398, 21.424], [5.481, 3.709, 22.948], [7.442, 6.552, 18.797], [3.709, 0.356, 17.393], [9.055, 5.169, 19.318], [9.13, 7.566, 18.451], [1.982, 1.271, 22.892], [8.982, 10.399, 21.425], [7.192, 1.18, 18.849], [1.986, 5.152, 21.425], [5.698, 2.675, 18.646], [8.979, 1.268, 22.898], [6.334, 7.91, 17.935], [3.87, 8.108, 15.838], [1.323, 10.302, 12.264], [10.232, 0.29, 14.666], [8.004, 9.138, 15.447], [1.722, 2.696, 14.977], [5.528, 9.718, 15.173], [3.928, 8.918, 14.023], [4.701, 7.69, 12.74], [5.4, 4.263, 17.401], [7.022, 4.418, 10.944], [5.807, 3.628, 15.707], [2.064, 5.501, 19.295], [8.813, 8.534, 12.801], [8.751, 2.528, 18.611], [6.785, 2.858, 14.413], [2.209, 5.318, 15.566], [6.859, 8.93, 11.889], [3.707, 4.002, 14.333], [8.908, 7.982, 14.373]]}, "structure_after_r2SCAN": {"cell_angstrom": [10.5, 10.5, 28.0], "elements": "O Si O Si O O Si Si O Si O Si O O O O Si O O O O Si Si O O O Si O O O O O Si O O O O Si O O O O Si O O Si Si Si O O O Si O O Si O O O O O O Si Si O O O O O Si Si Si Si O O O O O Hf O Hf O Hf O O O O Hf O O O Hf O O O Hf Hf O O O O O Hf O O O Hf O O O O O Hf Hf Hf Hf Hf Hf O O Hf O O O O Hf Hf O Hf O O Hf O Hf O O O O Hf Hf Hf O O O O Na O O O O Ti O Ti Na O O O O Ti O Na Na Ti", "tags": "110001111000001110101000011001101010100010010100000011001001111111111100121211121111221212211211111221221222122112122122212212122222111122121211111111111111111111", "positions_angstrom": [[1.038, 7.334, 17.155], [6.594, 1.178, 10.298], [5.775, 4.204, 5.301], [0.482, 7.724, 5.945], [7.397, 4.171, 7.311], [2.933, 3.753, 9.706], [4.145, 1.408, 12.291], [6.633, 10.065, 15.174], [9.121, 5.557, 11.98], [7.151, 4.893, 5.864], [1.87, 5.605, 8.18], [2.647, 4.184, 8.19], [4.549, 8.046, 6.202], [10.038, 4.964, 7.176], [6.703, 2.532, 9.363], [5.372, 6.23, 10.749], [5.763, 7.261, 9.563], [0.224, 9.252, 5.4], [7.329, 7.777, 9.626], [6.677, 8.81, 7.315], [5.174, 1.014, 11.036], [1.114, 0.074, 5.853], [10.056, 5.0, 5.545], [2.691, 8.866, 8.106], [0.391, 0.531, 7.221], [1.017, 4.348, 11.409], [2.557, 3.884, 11.267], [0.072, 7.45, 7.52], [1.223, 1.496, 5.072], [10.172, 5.858, 9.668], [10.253, 1.816, 12.206], [8.544, 4.627, 5.04], [3.158, 8.735, 9.7], [0.797, 4.043, 5.064], [2.87, 2.402, 11.871], [3.434, 2.932, 5.356], [6.896, 10.356, 9.448], [5.918, 7.465, 6.834], [4.088, 4.281, 7.455], [10.306, 6.548, 5.062], [5.029, 2.449, 13.14], [8.363, 1.619, 7.406], [0.286, 5.98, 8.201], [9.218, 3.501, 10.425], [2.669, 10.062, 5.906], [8.608, 4.877, 13.402], [9.507, 0.617, 8.028], [7.537, 9.067, 8.661], [5.611, 6.534, 8.126], [2.092, 7.518, 5.893], [8.942, 9.605, 8.133], [4.738, 3.371, 6.259], [7.82, 1.418, 11.33], [9.804, 1.119, 9.57], [7.131, 2.637, 7.796], [1.788, 3.089, 7.318], [8.089, 6.044, 14.371], [5.706, 2.26, 7.029], [6.842, 6.506, 5.897], [7.391, 3.859, 13.026], [2.595, 9.91, 10.526], [9.33, 1.926, 10.911], [3.934, 6.603, 11.571], [4.844, 8.588, 9.667], [3.426, 5.084, 12.016], [6.803, 0.691, 14.069], [3.677, 0.041, 13.042], [2.916, 7.226, 10.457], [0.079, 9.661, 15.219], [10.061, 4.817, 10.896], [1.808, 2.898, 5.68], [3.081, 8.616, 6.54], [9.925, 4.171, 13.976], [1.741, 8.576, 22.634], [8.693, -0.206, 19.007], [5.242, 8.574, 22.63], [1.708, 9.68, 15.168], [-0.1, 6.148, 18.456], [-0.243, 8.093, 14.771], [3.492, 2.177, 22.196], [7.02, 4.716, 17.115], [3.496, 1.455, 18.49], [3.458, 2.962, 17.102], [5.239, 5.01, 19.026], [3.494, 3.646, 20.805], [6.994, 3.645, 20.814], [3.621, 6.207, 18.483], [1.75, 6.134, 22.578], [3.353, 8.165, 18.275], [-0.009, 3.649, 20.817], [6.991, 2.172, 22.2], [4.19, 5.354, 16.79], [5.273, -0.333, 18.965], [8.741, 6.132, 22.585], [1.913, 9.205, 17.262], [-0.174, 0.954, 18.364], [1.547, 2.185, 18.434], [-0.119, 4.77, 16.968], [2.109, 7.734, 13.437], [1.745, 3.325, 22.626], [6.996, 0.92, 20.614], [4.92, 9.045, 17.186], [3.5, 6.175, 20.619], [-0.016, 0.923, 20.619], [-0.18, 2.209, 16.584], [5.244, 4.764, 21.102], [-0.011, 8.895, 20.82], [6.995, 6.173, 20.623], [6.49, 0.065, 16.735], [3.49, 8.895, 20.813], [8.74, 3.324, 22.634], [8.729, 3.618, 16.994], [1.54, 3.436, 16.583], [3.493, 7.426, 22.206], [1.562, 6.902, 15.186], [-0.009, 7.428, 22.213], [8.742, 4.765, 21.109], [1.512, -0.324, 18.959], [5.243, 0.881, 22.566], [6.992, 7.425, 22.21], [3.491, 0.92, 20.614], [8.24, 2.666, 15.251], [6.994, 8.892, 20.815], [5.243, 6.131, 22.579], [10.204, 2.199, 14.297], [-0.01, 2.177, 22.204], [-0.056, 9.98, 16.845], [5.243, 10.008, 21.096], [-0.006, 6.176, 20.628], [8.74, 8.576, 22.638], [1.74, 10.012, 21.102], [5.239, 3.323, 22.626], [7.179, 6.196, 18.514], [3.456, 0.063, 17.081], [8.819, 4.834, 19.001], [8.793, 7.262, 18.195], [1.74, 0.885, 22.57], [8.74, 10.012, 21.103], [6.969, 0.868, 18.56], [1.745, 4.765, 21.104], [5.443, 2.297, 18.425], [8.738, 0.882, 22.577], [5.778, 7.436, 17.882], [3.285, 7.918, 15.723], [1.227, 10.525, 12.023], [9.863, 0.196, 14.278], [7.746, 8.925, 15.305], [1.569, 2.493, 14.816], [5.204, 9.272, 15.057], [3.463, 8.801, 13.953], [4.46, 7.647, 12.711], [5.181, 3.909, 17.2], [6.828, 4.387, 10.893], [5.629, 3.207, 15.543], [1.857, 5.252, 18.883], [7.978, 8.408, 12.554], [8.504, 2.193, 18.338], [6.61, 2.568, 14.202], [1.997, 5.064, 15.373], [6.011, 9.28, 12.022], [3.631, 3.866, 14.307], [8.457, 7.832, 14.042]]}, "run_times": ["melt and quench of 2 cells with the learned potential PET-MAD, 64 runs (162 atoms): 1,758 to 5,861 s each on 4 vCPUs (AMD EPYC, Intel Xeon).", "r²SCAN relaxation, 127 runs (162 atoms): 90 to 885 s each on 16 vCPUs (AMD EPYC, Intel Xeon).", "HSE06 single point, 4 runs (162 atoms): 445 to 780 s each on 16 vCPUs (AMD EPYC, Intel Xeon)."]}